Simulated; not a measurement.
{"formula": "Ba3Sr2Ir", "space_group": "C2/c", "property": "orbital make-up of the electronic states", "method": {"name": "r²SCAN+rVV10, with Löwdin's projections of the states", "program": "our DFT code", "known_error": "In our tests on 61 crystals, our DFT code and VASP agreed within 0.05 eV on a centre and 1 point on a share nine times in ten, but another choice of orbitals often changes a share by 10 to 60% of itself, and typically moves a centre by 0.1 eV, or by 0.3 for an early metal's d and 0.7 for a metal's p."}, "notes": ["Our DFT code projects the states on free atoms' orbitals, made orthogonal by Löwdin's method, and our own script averages over energy, so counts and shares are approximate.", "The values leave out spin–orbit coupling.", "The remaining notes are on the crystal's structure and ground state.", "r²SCAN+rVV10 can give a metal moments that are too large, or that the real one lacks, and can choose the wrong order."], "caution": "Some of these results are doubtful; see the notes after them.", "values": {"filled_shells": null, "shares_at_the_fermi_level_percent": null}, "structure": {"cell": {"a": 13.427, "b": 9.387, "c": 9.961, "beta": 107.95}, "sites": [["Ba", "4e", 0, 0.0974, 0.25], ["Ba", "8f", 0.0246, 0.3212, 0.95], ["Sr", "8f", 0.2323, 0.4269, 0.3443], ["Ir", "4e", 0, 0.4165, 0.25]], "relaxed_in": "r²SCAN+rVV10", "starting_structure": "a calculated one from the Alexandria database"}, "ground_state": {"method": "r²SCAN+rVV10", "program": "our DFT code", "energy_above_hull_meV_per_atom": 60, "magnetic_order": "ferromagnetic", "kind_of_order_is_decided_in_this_method": false}, "notes_on_the_results": {"notes": ["A run for this analysis departs from the ground state's: a moment differs by 0.22 μB. So one of the two isn't converged, or they are in different states. For that reason its figures, which follow, don't count as the crystal's values. Filled states per atom, of the shells that this analysis covers, with their centre, and in brackets their mean energies around the 10% and the 90% mark: Ba 5p, 6.0 electrons at −14.30 eV (−14.73 to −13.89); Ir 5d, 8.9 electrons at −2.12 eV (−2.29 to −1.82). Energies are from the Fermi level, and states are counted down to −12 eV, or −17 for Ba 5p. A shell may have gaps between its marks, and a little weight in a distant band can pull either one far out.", "A run for this analysis departs from the ground state's: a moment differs by 0.22 μB. So one of the two isn't converged, or they are in different states. For that reason its figures, which follow, don't count as the crystal's values. States at the Fermi level, per eV and per atom of each element: Ba 5d 0.926, Sr 4d 0.631 and Ir 5d 0.161. So the states there are 53% Ba 5d, 24% Sr 4d, 3% Ir 5d and 21% in other orbitals. The d shells of Ba and Sr are wide enough to take in part of their neighbours' states, so their shares can be too high. All the states, of both spins, per eV and atom: 0.881 at the Fermi level. Below it they average 0.963 over 0.3 eV and 0.659 over 1.5 eV, and above it 1.021 and 1.270. Within 1.5 eV of the Fermi level, and averaged over about 0.1 eV, that density is highest (1.47) at +0.50 eV. It is lowest (0.40) at the lower end of that range.", "The remaining notes are on the crystal's structure and ground state.", "The magnetic order is undecided, since no order with opposed spins was tried."]}, "run_times": {"this_property": ["Our DFT code, r²SCAN+rVV10 single point with density of states, 8 runs (12 atoms, 567-point k-mesh for the density of states, spin-polarised): from 5.1 min (100 k-points) to 13 min (294 k-points) on 16 vCPUs (AMD EPYC), summing to 61 min.", "Of these, the runs added for the analysis of the shells (methods run: r²SCAN+rVV10) used 7.7 vCPU-hours.", "Of these, the runs added for the analysis of the Fermi level (methods run: r²SCAN+rVV10) used 8.5 vCPU-hours.", "A calculation may also rest on runs that weren't added for it."]}}